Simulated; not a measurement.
{"formula": "U2Co3Si5", "space_group": "Ibam", "property": "relaxed structure and formation energy", "method": {"name": "r²SCAN", "program": "dft", "known_error": "On compounds of Pa to Cm in our tests, with or without rVV10, it missed over 50 measured formation enthalpies by 0.07 to 0.08 eV per atom and 147 volumes by 2.2% on average."}, "notes": ["A learned potential took the relaxation's first steps, and DFT finished it. No distortion of lower symmetry was looked for, except any that an order of spins or orbitals brings, so the crystal may be unstable against one.", "The values with spin–orbit coupling rest on a further run, with no atom moved and the spins started along c. All the others leave it out. With Pa to Cm we haven't tested the coupling's effect on the formation energy, which can differ much between functionals.", "The hull is built from a list of measured and predicted phases of these elements, in the same method. Most of those were relaxed by a learned potential and then loosely by DFT, which in a few left the potential's cell as it was.", "In our tests the cohesive energies of 22 transition metals missed by 0.4 eV per atom on average, and a compound carries its elements' errors in proportion.", "In our tests the cohesive energies of Th to Cm missed by up to 1 eV per atom.", "The states at the Fermi level are averaged over about 0.1 eV.", "A label such as Co1 counts that element's sites, in the structure's order.", "Our list of phases has no other structure of this formula, so none was compared.", "r²SCAN puts the magnetic metals Cr, Fe and Co too low in energy beside many of their compounds, so one that has been made can seem unstable, most of all where that element is among its competing phases. In our tests, the formation energies of CoSb, Co₂P, Zr₂Co, HfCo₂, FeGe, FeSi and Cr₃Si lay about 0.1 to 0.2 eV per atom above measured ones, but those of Pt's alloys with Cr or Fe (CrPt₃, FePt, FePt₃ and Fe₃Pt) lay about as far below.", "A partly filled 5f shell has several states in r²SCAN, and a calculation can end in one that is up to 0.1 eV per atom above the lowest, with another gap and another ranking of the magnetic orders. In our tests, r²SCAN's volumes for metals with moments on uranium ran from 4% too small to 7% too large.", "The moments on uranium are the spins alone, without the orbital moment, which opposes the spin and is usually as large or larger. The real moments on uranium, and their order, may be quite different, and in many such metals they vanish.", "Uranium has no stable isotope, so this crystal is radioactive.", "DFT can miss strong correlation in the 5f bands of uranium, so the real states at the Fermi level may be quite different.", "r²SCAN can give a metal moments that are too large, or that the real one lacks, and can choose the wrong order."], "structure": {"cell": {"a": 9.6, "b": 10.904, "c": 5.648}, "sites": [["U", "8j", 0.2377, 0.369, 0], ["Co", "4a", 0, 0, 0.25], ["Co", "8j", 0.1202, 0.6366, 0], ["Si", "4b", 0.5, 0, 0.25], ["Si", "8g", 0, 0.2381, 0.25], ["Si", "8j", 0.1476, 0.105, 0]], "relaxed_in": "r²SCAN", "before_relaxation": {"source": "a calculated one from the Materials Project", "space_group": "Ibam", "cell": {"a": 9.6, "b": 11.043, "c": 5.575}, "sites": [["U", "8j", 0.2336, 0.3655, 0], ["Co", "4a", 0, 0, 0.25], ["Co", "8j", 0.1147, 0.6387, 0], ["Si", "4b", 0.5, 0, 0.25], ["Si", "8g", 0, 0.2289, 0.25], ["Si", "8j", 0.1534, 0.1025, 0]]}}, "values": {"formation_energy_eV_per_atom": -0.569, "energy_above_hull_meV_per_atom": 0, "cohesive_energy_eV_per_atom": 5.41, "band_gap_eV": 0.0, "states_at_fermi_level_per_eV_per_atom": 0.36, "unenhanced_sommerfeld_coefficient_mJ_per_K2_per_mol_of_atoms": 0.84, "density_g_per_cm3": 8.91, "volume_Å3_per_atom": 14.78, "magnetic_order": "antiferromagnetic", "kind_of_order_is_decided_in_this_method": true, "net_moment_μB_per_formula_unit": 0.0, "formation_energy_with_spin_orbit_eV_per_atom": -0.583, "band_gap_with_spin_orbit_eV": 0.0, "states_at_fermi_level_with_spin_orbit_per_eV_per_atom": 0.39, "dimensions_of_bonding": 3, "is_polar": false, "nearest_neighbours_Å": {"Co–Si": 2.26, "U–Si": 2.8}, "neighbours": {"U": "10 Si at 2.80 to 3.11 Å and 6 Co at 2.88 to 3.22 Å", "Co1": "6 Si (4 at 2.30 and 2 at 2.60 Å), 2 Co at 2.82 Å and 4 U at 3.22 Å", "Co2": "5 Si (1 at 2.26, 2 at 2.28 and 2 at 2.35 Å) and 4 U (1 at 2.88, 2 at 3.04 and 1 at 3.13 Å)", "Si1": "4 Co at 2.35 Å, 4 Si (2 at 2.82 and 2 at 2.86 Å) and 4 U at 3.04 Å", "Si2": "3 Co (2 at 2.28 and 1 at 2.60 Å), 2 Si at 2.47 Å and 4 U (2 at 3.04 and 2 at 3.11 Å) [3 more Si at 2.82 to 2.86 Å]", "Si3": "3 Co (1 at 2.26 and 2 at 2.30 Å), 2 Si at 2.47 Å and 4 U (1 at 2.80, 1 at 3.01 and 2 at 3.04 Å)"}, "shortest_distances_of_other_pairs_Å": {"U–U": 3.84}, "lowest_mixture_of_other_formulas": [{"formula": "UCoSi2", "space_group": "Cmcm", "share_of_atoms": 0.6, "formation_energy_eV_per_atom": -0.577, "structure_is_by_analogy": true}, {"formula": "UCo2Si2", "space_group": "I4/mmm", "share_of_atoms": 0.25, "formation_energy_eV_per_atom": -0.619, "structure_is_from": "the Materials Project"}, {"formula": "CoSi2", "space_group": "Fm-3m", "share_of_atoms": 0.15, "formation_energy_eV_per_atom": -0.401, "structure_is_from": "the Materials Project"}], "energy_above_that_mixture_meV_per_atom": -8}, "measured": ["Measured: Sommerfeld coefficient 23 mJ/(K²·mol of atoms).", "Measured: band gap 0 eV (a metal, no gap).", "Measured: density 8.79 g/cm³ (X-ray density, X-ray diffraction)."], "notes_on_the_results": {"notes": ["The formation energy is relative to α-U, ferromagnetic fcc Co (lower in r²SCAN than its usual form) and diamond Si.", "The relaxed crystal is itself among the listed phases, one from the Materials Project, and the Materials Project or the COD lists a sample in its space group."]}, "run_times": {"relaxation_and_ground_state": ["r²SCAN single point, 2 runs (20 atoms): 49 s (160 k-points, light settings) and 5.5 min (32 k-points, spin-polarised) on 4 vCPUs (AMD EPYC).", "r²SCAN single point, 17 runs (spin-polarised): from 67 s (20 atoms, 192 k-points, light settings) to 12 min (40 atoms, 180 k-points) on 16 vCPUs (AMD EPYC), summing to 96 min.", "r²SCAN single point, 4 runs (40 atoms, spin-polarised, light settings): from 9.2 min (80 k-points) to 29 min (96 k-points) on 32 vCPUs, summing to 71 min.", "r²SCAN relaxation, 2 runs (spin-polarised): 7.5 min (20 atoms, 144 k-points, 9 steps) and 13 min (40 atoms, 72 k-points, 6 steps) on 16 vCPUs (AMD EPYC).", "r²SCAN single point, with its SCF unconverged (40 atoms, 80 k-points, spin-polarised, light settings): 15 min on 16 vCPUs (AMD EPYC).", "r²SCAN single point with band energies (40 atoms, 180 k-points, bands at 102 k-points, spin-polarised): 12 min on 16 vCPUs (AMD EPYC).", "r²SCAN single point with density of states (40 atoms, 45 k-points, 360-point k-mesh for the density of states, spin-polarised): 5.8 min on 16 vCPUs (Intel Xeon).", "r²SCAN+SOC single point with density of states (40 atoms, 45 k-points, 360-point k-mesh for the density of states): 74 min on 16 vCPUs (AMD EPYC).", "Together these used 97 vCPU-hours."]}}